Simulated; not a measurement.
{"property": "hyperfine couplings of a paramagnetic defect, as ESR and ENDOR would see them", "host": "zinc-blende GaP", "formula": "GaP", "defect": "N on a site of P next to a vacancy of P", "symbol": "N_P–v_P", "charge": 0, "spin_S": "1/2", "method": "Every coupling is calculated by DFT, and not measured, in the plane-wave PAW program VASP 6.6.1 (a patched build), with the tensors as in Szász, Hornos, Marsman and Gali (Phys. Rev. B 88, 075202). Each is under its method's name: the screened hybrid HSE06; DD-PBE0, an unscreened hybrid with a share of 1/ε∞ = 0.107 of exact exchange (with ε∞ from r²SCAN in our DFT code); the meta-GGA r²SCAN; or the GGA PBEsol. With less exact exchange a trapped carrier tends to spread further. The cell has 216 sites, on r²SCAN's lattice from our DFT code, with one mean-value k-point, a cutoff of 400 eV and the PAW files Ga_GW, N and P_GW. The starting structure and the spin came from an earlier search over sites, shapes and spins, in r²SCAN and HSE06 in our DFT code. HSE06 relaxed it at that spin, aiming at forces under 0.05 eV/Å. Each method was then made self-consistent at that one structure and spin, from HSE06's orbitals. To show the one k-point's error, which is probably smaller in the hybrids, PBEsol was also run on a 2×2×2 Monkhorst–Pack mesh. The contact term includes VASP's perturbative term for the core's polarisation at N, which VASP finds with a GGA's potential in every method. It leaves out the frozen core's polarisation at Ga and P. No quadrupole coupling is given for Ga, as the field gradient there depends too much on the PAW file or on spin–orbit coupling. The calculation is scalar-relativistic, with no spin–orbit coupling, and so has no g shift and no orbital term. It has no vibrations either. Nuclear spins, moments and abundances are from EasySpin's table, after Stone (IAEA INDC(NDS)-0658 and 0650).", "lab_check": "For nuclei other than transition-metal guests' own, the method passed its check against 73 measured couplings of 45 centres: HSE06's median error in a coupling's size was 7%, with 65 within 30%. DD-PBE0's was 7%, r²SCAN's 10% and PBEsol's 19%. HSE06's median error in 16 measured quadrupole couplings' sizes was 8%, and 58 of 71 centres had the point group of their source's model. Signs weren't checked, and many of the measured values were read from abstracts or from others' tables. Another 8 measured centres have no finished calculation.", "known_error": "In tests in HSE06 on a few centres, the largest coupling of the atom with the most spin changed by up to 7% in a cell twice as large (5 centres, in SiC, AlN, Si₃N₄ and HfO₂), by up to 3% with a higher cutoff and finer grids (9 centres), and by under 1% when relaxed further (10). In the first two of those tests, weaker couplings changed by up to 11% and 6%. All of those were at the Γ point. For five more centres in smaller cells of InGaZnO₄, In₂O₃ and ZnO, three of them at a mean-value point, the higher cutoff and finer grids changed none by over 4%. In narrower gaps the spin reaches further, and the errors are larger: for Se⁺ in Si, in PBEsol, 512 sites on a mesh changed the nearest Si's coupling by about 20%, and a weaker one by over a factor of two. Each PAW file was tested on a few small radicals or free ions, against all-electron X2C in PySCF in the same functional, with the coupling's operator by our own code. Each isotope below has VASP's error in a for the worst test with s-like spin, and for the worst with pure p or d spin, whose a comes from polarisation alone, where there was such a test. Those errors are percentages of the all-electron HSE06 value, and a positive one lies on the side away from zero. With p or d spin, much of r²SCAN's and PBEsol's difference from HSE06 in a is this error in the core's treatment, so b and the atoms' spins compare the functionals more fairly. The field gradients weren't tested in that way. Quadrupole couplings of B, Zn, Ga, Ge and In may be somewhat off. Searching 61 defects again, with three times the random moves, found a lower state at 7 of their 183 stable charges (4%).", "definitions": "Couplings are for H = S·A·I, with the state's whole spin S, and include the sign of the isotope's magnetic moment. The isotropic part a is the contact term. The axial part b is half of the dipolar principal value of largest size, so an axial tensor has a + 2b along its axis and a − b across it. At g = 2, 28.0 MHz splits a line by 1 mT. Vzz is the electric field gradient's principal value of largest size, and η is |Vxx − Vyy|/|Vzz|. In the methods other than HSE06, b and Vzz are from the principal values whose axes lie nearest to HSE06's. An atom's spin is the net spin, in electrons, of all the space that is nearer to it than to any other atom, so a vacancy's is shared among its neighbours. The parts by angular momentum are those within its PAW sphere, which misses much of a diffuse orbital and can take in some of a neighbour's. Places are in Å from the defect's middle. They and the axes are in the Cartesian frame of the primitive cell below. A small v is a vacancy.", "notes": ["In the search this charge was never the lowest, at any Fermi level in the gap, so it would be seen only out of equilibrium, as after light or irradiation."], "structure_in_HSE06": {"in_words": "One N lies on a 4-fold site of P, with 4 Ga at 2.03 to 2.06 Å. A 4-fold site of P is empty, 3.97 Å from the N.", "atoms_as_element_x_y_z_spin": ["N 1.41 0.01 1.40 0.08", "Ga -2.64 1.00 -0.38 0.02", "Ga 2.55 -1.20 2.56 0.02", "Ga -2.74 -1.06 -2.51 0.08", "Ga 2.55 1.16 0.18 0.00", "Ga 0.15 1.18 2.50 0.00", "Ga 0.16 -1.06 0.16 0.41", "Ga 0.08 1.47 -2.87 0.01"]}, "spin_on_all_atoms_by_element": {"HSE06": {"Ga": 0.64, "N": 0.08, "P": 0.28}, "DD-PBE0": {"Ga": 0.62, "N": 0.08, "P": 0.3}, "r²SCAN": {"Ga": 0.62, "N": 0.08, "P": 0.3}, "PBEsol": {"Ga": 0.61, "N": 0.07, "P": 0.32}, "PBEsol on the mesh": {"Ga": 0.6, "N": 0.07, "P": 0.33}}, "isotopes": {"¹⁴N": {"I": "1", "γ/2π_MHz/T": 3.078, "Q_barn": 0.02044, "natural_abundance_percent": 99.632, "tests_on_radicals": {"with s-like spin": {"all_electron_a_in_HSE06_MHz": 127, "VASP's_error_percent": {"HSE06": 2, "r²SCAN": 13, "PBEsol": 5}}, "with pure p spin": {"all_electron_a_in_HSE06_MHz": 26.2, "VASP's_error_percent": {"HSE06": 6, "r²SCAN": 67, "PBEsol": 22}}, "VASP's_error_in_b_in_HSE06_percent": 3}}, "⁶⁹Ga": {"I": "3/2", "γ/2π_MHz/T": 10.248, "Q_barn": 0.171, "natural_abundance_percent": 60.108, "tests_on_radicals": {"with s-like spin": {"all_electron_a_in_HSE06_MHz": 1783, "VASP's_error_percent": {"HSE06": 1, "r²SCAN": -4, "PBEsol": 1}}, "with pure p spin": {"all_electron_a_in_HSE06_MHz": -310, "VASP's_error_percent": {"HSE06": 6, "r²SCAN": 39, "PBEsol": 2}}, "VASP's_error_in_b_in_HSE06_percent": 3}}, "³¹P": {"I": "1/2", "γ/2π_MHz/T": 17.251, "natural_abundance_percent": 100.0, "tests_on_radicals": {"with s-like spin": {"all_electron_a_in_HSE06_MHz": 1159, "VASP's_error_percent": {"HSE06": 2, "r²SCAN": -4, "PBEsol": 3}}, "with pure p spin": {"all_electron_a_in_HSE06_MHz": 131, "VASP's_error_percent": {"HSE06": 14, "r²SCAN": -21, "PBEsol": 31}}, "VASP's_error_in_b_in_HSE06_percent": -1}}}, "about_the_shells": "No symmetry was imposed on the runs. The approximate point group has those of the crystal's operations that keep the nearby atoms within 0.07 Å (0.2 Å in a flexible network, if its bonds match), and the main spins and their couplings within 15%, in HSE06 or on a mesh if one was run. Spins and tensors are averaged over it, since the supercell and its k-point often have less symmetry than the defect. Where they split like nuclei by more than that, the group found is too low. A shell is the nuclei of one element that lie about as far from the defect's middle and whose principal values match within about 5% of the largest, by symmetry or by chance. Its values are their mean, and its place, neighbours and axis are those of one of them. Only the defect's own atoms, those with the most spin and the most strongly coupled are given, and none that lies nearly as close to the defect's image in the next cell. The values are for one frozen structure, whose spin can be gathered on fewer atoms than ESR finds. A real centre that hops or tunnels between like distortions shows their average, and one on another of the host's sites may differ.", "approximate_point_group": "C1", "shells": [{"nucleus": "¹⁴N", "count": 1, "role": "the defect's own", "place_Å": "1.41 0.01 1.40", "from_the_nearest_atom_with_the_most_spin_Å": 2.06, "neighbours": "4 Ga at 2.03 to 2.06 Å", "spin_on_each_atom": {"HSE06": 0.077, "DD-PBE0": 0.076, "r²SCAN": 0.078, "PBEsol": 0.073, "PBEsol on the mesh": 0.073}, "spin_in_its_sphere_in_HSE06": {"s": 0.012, "p": 0.044}, "isotropic_a_MHz": {"HSE06": 37.4, "DD-PBE0": 37.5, "r²SCAN": 38.2, "PBEsol": 38.3, "PBEsol on the mesh": 35.4}, "core's_part_of_a_in_HSE06_MHz": -2.65, "axial_b_MHz": {"HSE06": 3.13, "DD-PBE0": 3.04, "r²SCAN": 3.16, "PBEsol": 2.74, "PBEsol on the mesh": 2.85}, "principal_values_in_HSE06_MHz": [43.7, 34.4, 34.2], "axis_of_b_in_HSE06": "0.69 0.19 0.70", "quadrupole_coupling_eQVzz/h_MHz": {"HSE06": -0.42, "DD-PBE0": -0.41, "r²SCAN": -0.41, "PBEsol": -0.39, "PBEsol on the mesh": -0.36}, "η_in_HSE06": 0.31}, {"nucleus": "⁶⁹Ga", "count": 1, "role": "the one with the most spin in HSE06", "place_Å": "0.16 -1.06 0.16", "neighbours": "1 N at 2.06 Å and 2 P at 2.44 to 2.45 Å", "spin_on_each_atom": {"HSE06": 0.41, "DD-PBE0": 0.38, "r²SCAN": 0.401, "PBEsol": 0.344, "PBEsol on the mesh": 0.327}, "spin_in_its_sphere_in_HSE06": {"s": 0.147, "p": 0.158, "d": 0.006}, "isotropic_a_MHz": {"HSE06": 2332, "DD-PBE0": 2188, "r²SCAN": 2236, "PBEsol": 2004, "PBEsol on the mesh": 1859}, "axial_b_MHz": {"HSE06": 68.2, "DD-PBE0": 62.3, "r²SCAN": 69.3, "PBEsol": 54.4, "PBEsol on the mesh": 52.1}, "principal_values_in_HSE06_MHz": [2468, 2267, 2260], "axis_of_b_in_HSE06": "-0.50 0.70 -0.51"}, {"nucleus": "⁶⁹Ga", "count": 1, "place_Å": "-2.74 -1.06 -2.51", "from_the_nearest_atom_with_the_most_spin_Å": 3.94, "neighbours": "3 P at 2.38 to 2.48 Å", "spin_on_each_atom": {"HSE06": 0.077, "DD-PBE0": 0.071, "r²SCAN": 0.079, "PBEsol": 0.065, "PBEsol on the mesh": 0.078}, "spin_in_its_sphere_in_HSE06": {"s": 0.032, "p": 0.033, "d": 0.002}, "isotropic_a_MHz": {"HSE06": 501, "DD-PBE0": 479, "r²SCAN": 521, "PBEsol": 442, "PBEsol on the mesh": 549}, "axial_b_MHz": {"HSE06": 14.3, "DD-PBE0": 13.0, "r²SCAN": 15.4, "PBEsol": 11.2, "PBEsol on the mesh": 13.4}, "principal_values_in_HSE06_MHz": [529, 488, 485], "axis_of_b_in_HSE06": "0.37 0.72 0.59"}, {"nucleus": "³¹P", "count": 1, "place_Å": "1.30 -2.64 -1.31", "from_the_nearest_atom_with_the_most_spin_Å": 2.44, "neighbours": "4 Ga at 2.34 to 2.44 Å", "spin_on_each_atom": {"HSE06": 0.067, "DD-PBE0": 0.067, "r²SCAN": 0.068, "PBEsol": 0.065, "PBEsol on the mesh": 0.062}, "spin_in_its_sphere_in_HSE06": {"s": 0.008, "p": 0.03, "d": 0.002}, "isotropic_a_MHz": {"HSE06": 161, "DD-PBE0": 153, "r²SCAN": 166, "PBEsol": 146, "PBEsol on the mesh": 131}, "axial_b_MHz": {"HSE06": 19.8, "DD-PBE0": 19.8, "r²SCAN": 19.7, "PBEsol": 18.6, "PBEsol on the mesh": 18.5}, "principal_values_in_HSE06_MHz": [201, 143, 140], "axis_of_b_in_HSE06": "-0.57 0.68 0.46"}, {"nucleus": "³¹P", "count": 1, "place_Å": "-1.32 -2.64 1.30", "from_the_nearest_atom_with_the_most_spin_Å": 2.45, "neighbours": "4 Ga at 2.35 to 2.45 Å", "spin_on_each_atom": {"HSE06": 0.061, "DD-PBE0": 0.062, "r²SCAN": 0.063, "PBEsol": 0.06, "PBEsol on the mesh": 0.054}, "spin_in_its_sphere_in_HSE06": {"s": 0.008, "p": 0.027, "d": 0.002}, "isotropic_a_MHz": {"HSE06": 154, "DD-PBE0": 149, "r²SCAN": 160, "PBEsol": 145, "PBEsol on the mesh": 123}, "axial_b_MHz": {"HSE06": 18.0, "DD-PBE0": 18.1, "r²SCAN": 18.0, "PBEsol": 17.0, "PBEsol on the mesh": 15.4}, "principal_values_in_HSE06_MHz": [190, 138, 135], "axis_of_b_in_HSE06": "0.42 0.71 -0.57"}, {"nucleus": "⁶⁹Ga", "count": 1, "place_Å": "2.55 -1.20 2.56", "from_the_nearest_atom_with_the_most_spin_Å": 3.39, "neighbours": "1 N at 2.03 Å and 3 P at 2.38 to 2.40 Å", "spin_on_each_atom": {"HSE06": 0.015, "DD-PBE0": 0.017, "r²SCAN": 0.015, "PBEsol": 0.018, "PBEsol on the mesh": 0.016}, "spin_in_its_sphere_in_HSE06": {"s": 0.006, "p": 0.01, "d": 0.003}, "isotropic_a_MHz": {"HSE06": 89.9, "DD-PBE0": 99.8, "r²SCAN": 95.4, "PBEsol": 107, "PBEsol on the mesh": 91.7}, "axial_b_MHz": {"HSE06": 4.71, "DD-PBE0": 4.75, "r²SCAN": 4.88, "PBEsol": 4.69, "PBEsol on the mesh": 4.38}, "principal_values_in_HSE06_MHz": [99.3, 85.7, 84.5], "axis_of_b_in_HSE06": "-0.37 0.84 -0.39"}, {"nucleus": "⁶⁹Ga", "count": 1, "place_Å": "2.68 -4.07 -0.03", "from_the_nearest_atom_with_the_most_spin_Å": 3.93, "neighbours": "4 P at 2.36 to 2.37 Å", "spin_on_each_atom": {"HSE06": 0.019, "DD-PBE0": 0.019, "r²SCAN": 0.018, "PBEsol": 0.019, "PBEsol on the mesh": 0.017}, "spin_in_its_sphere_in_HSE06": {"s": 0.005, "p": 0.008, "d": 0.003}, "isotropic_a_MHz": {"HSE06": 79.3, "DD-PBE0": 80.8, "r²SCAN": 80.2, "PBEsol": 82.4, "PBEsol on the mesh": 64.5}, "axial_b_MHz": {"HSE06": 4.46, "DD-PBE0": 4.31, "r²SCAN": 4.62, "PBEsol": 4.04, "PBEsol on the mesh": 3.87}, "principal_values_in_HSE06_MHz": [88.2, 75.6, 74.0], "axis_of_b_in_HSE06": "0.46 -0.37 0.81"}, {"nucleus": "³¹P", "count": 1, "place_Å": "-4.15 0.01 -4.11", "from_the_nearest_atom_with_the_most_spin_Å": 6.16, "neighbours": "4 Ga at 2.35 to 2.38 Å", "spin_on_each_atom": {"HSE06": 0.025, "DD-PBE0": 0.024, "r²SCAN": 0.027, "PBEsol": 0.024, "PBEsol on the mesh": 0.028}, "spin_in_its_sphere_in_HSE06": {"s": 0.003, "p": 0.011, "d": 0.001}, "isotropic_a_MHz": {"HSE06": 62.9, "DD-PBE0": 61.9, "r²SCAN": 70.1, "PBEsol": 62.8, "PBEsol on the mesh": 57.4}, "axial_b_MHz": {"HSE06": 7.37, "DD-PBE0": 7.18, "r²SCAN": 7.8, "PBEsol": 6.72, "PBEsol on the mesh": 8.86}, "principal_values_in_HSE06_MHz": [77.7, 56.2, 54.9], "axis_of_b_in_HSE06": "0.63 -0.42 0.66"}], "agreement_between_methods": {"about": "Each is against HSE06. The overlap is 1 − Σ|s − s′|/Σ(|s| + |s′|) over all atoms, and is 1 where their spins are the same. The counts and the mean are over the shells above that have a principal value of 5 MHz or more in HSE06, and the mean is of the changes' sizes, in the principal value whose axis lies nearest to that of HSE06's largest.", "DD-PBE0": {"overlap_of_the_atoms'_spins": 0.96, "shells_with_the_same_sign_of_a": "8 of 8", "same_strongest_shell": true, "mean_change_in_the_largest_principal_value_percent": 4}, "r²SCAN": {"overlap_of_the_atoms'_spins": 0.97, "shells_with_the_same_sign_of_a": "8 of 8", "same_strongest_shell": true, "mean_change_in_the_largest_principal_value_percent": 4}, "PBEsol": {"overlap_of_the_atoms'_spins": 0.91, "shells_with_the_same_sign_of_a": "8 of 8", "same_strongest_shell": true, "mean_change_in_the_largest_principal_value_percent": 8}}, "host_crystal": {"space_group": "F-43m", "primitive_cell_Å": ["2.7260 -2.7260 0.0000", "-2.7260 0.0000 -2.7260", "2.7260 2.7260 0.0000"], "supercell_matrix": [[-3, -6, -3], [-3, 0, 3], [-3, 0, -3]], "nearest_image_Å": 16.4}, "run_times": ["a rough start in PBEsol or PBEsol+U, an HSE06 relaxation, and the couplings in HSE06 and then in the three other methods, and in PBEsol on a mesh, in VASP (215 atoms): 11,663 s on 32 vCPUs (Intel Xeon)."]}